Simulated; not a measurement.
{"material": "amorphous P₀.₆Ti₀.₄O₂.₃ on 4H-SiC", "family": "amorphous insulators on GaN and silicon carbide", "design": {"channel": "4H-SiC", "host": "P", "guest": "Ti", "share": 0.4, "nitrogen": 0}, "what": "band alignment of amorphous P₀.₆Ti₀.₄O₂.₃ on 4H-SiC(0001)", "method": "The line-up is the mean of 10 stacks in r²SCAN, and the insulator's edges are the median of 6 vibrating cells in dielectric-dependent PBE0. All were quenched with the learned potential PET-MAD. The channel's edges are HSE06's, with spin–orbit coupling. The code is our DFT code, but for the channel's lattice and spin–orbit shift and the permittivity, which are VASP's. The interfaces are abrupt, with no interlayer. A stack has a gap if r²SCAN gives it over 0.3 eV at its one k-point. The others are averaged in, and the barriers are unsound if they are the majority. The optical permittivity is from r²SCAN in VASP.", "check_against_measurements": {"summary": "Barriers for holes were compared with 18 photoemission values from three groups, mostly of simple oxides on GaN. A change of insulator within one group's values was 0.63 eV off, against 1.03 eV for predicting no change, but among the metal oxides alone it was hardly better than predicting no change. Barriers for electrons failed the same check (1.6 eV off, no better than no change), and oxynitrides, the interface's own dipole and the other properties are unchecked.", "properties": {"barrier for holes": {"bar": "missed, with an error in a change of 0.63 eV, where 0.5 was allowed and predicting no change gives 1.03", "least_change_taken_as_resolved": "0.65 eV"}}, "failed": {"barrier for electrons": "an error in a change of 1.63 eV, against a bar of 0.50 and 1.60 for predicting no change"}}, "caveats": ["The hybrid's gaps of these glasses can miss those of real films by about 2 eV either way. Silica's is 9.9 eV against a measured 8.9 (Afanas'ev and Stesmans, 2000), and MgO's barriers on GaN are 2.3 eV for holes and 0.1 for electrons, against a measured 1.2 and 2.8 (Supardan and colleagues, 2019)."], "caution": "Some of these results are doubtful; see the notes after them.", "percent_of_stacks_with_a_gap": 80.0, "channel_gap_ev": 3.137, "values": {"electron_barrier_ev": 1.046, "hole_barrier_ev": 2.124, "insulator_gap_ev": 6.308, "density_g_cm3": 2.35, "optical_permittivity": 2.706}, "standard_errors_of_sampling": {"electron_barrier_ev": 0.213, "hole_barrier_ev": 0.208, "insulator_gap_ev": 0.159, "density_g_cm3": 0.054, "optical_permittivity": 0.061}, "definitions": "The barrier for holes is the channel's valence edge less the insulator's, and that for electrons is the insulator's conduction edge less the channel's. By our own rule, the glass's valence edge passes over one filled level for every 20 anions, which in oxides usually puts it 0.2 to 0.7 eV under the highest, and with nitrogen can put it further. Its conduction edge passes over up to as many empty levels that are spread over fewer than ten atoms.", "notes_on_the_results": {"known_limit": "Against 12 measured cases on GaN and SiC, ten of this method's conduction edges were within about 0.8 eV, as often high as low. MgO's was about 3 eV too low, and that of an oxide of Al and Ti 1.5 eV too high. So a change in the barrier for electrons between insulators was no better than predicting none. "}, "run_times": ["r²SCAN and HSE06 on the channel's crystal in our DFT code (8 atoms): 8 s on 16 vCPUs (Intel Xeon).", "melt, quench and vibrations of the glass with PET-MAD, 6 runs (109 atoms): 1,399 to 1,584 s each on 4 vCPUs (AMD EPYC, Intel Xeon).", "r²SCAN relaxation of the glass in our DFT code, 6 runs (109 atoms): 301 to 1,093 s each on 16 vCPUs (AMD EPYC, Intel Xeon).", "levels of the glass in our DFT code, once with HSE06 and twice with dielectric-dependent PBE0, 6 runs (109 atoms): 375 to 1,435 s each on 16 vCPUs (AMD EPYC, Intel Xeon).", "melt and quench of the insulator on the channel with PET-MAD, 10 runs (279 atoms): 791 to 1,833 s each on 16 vCPUs (AMD EPYC, Intel Xeon).", "r²SCAN relaxation of the stack in our DFT code, 10 runs (375 atoms): 263 to 806 s each on 16 vCPUs (AMD EPYC, Intel Xeon)."]}